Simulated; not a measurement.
{"formula": "La2MnGe4", "space_group": "Amm2", "property": "magnetic ground state among collinear orders", "method": {"name": "r²SCAN", "program": "dft", "known_error": "On metals of V to Ni other than oxides and halides in our tests, it told rightly whether a magnet has a net moment or is an antiferromagnet in 82 of 96, made strong magnets' net moments 14% too large on average, and gave moments to 13 of 22 that have no magnetic order. Its competing phases and elements may have used any of our builds. Put on one zero, their energies agreed within 0.13 meV per atom in nine of ten, but about one magnetic run in fifty ended in another state."}, "notes": ["The moments are spins alone, and a site's is that within a sphere whose radius is about 0.4 of its atom's shortest bond.", "A label such as Ge4 counts that element's sites, in the structure's order.", "Plain r²SCAN's moments in the antiferromagnetic metals that we tested were about right where the measured ones are large, but 1 to 2 μB too high where those are about 2 μB or less. Plain r²SCAN also gives moments, small or large, to many metals that have no magnetic order."], "caution": "Some of these results are doubtful; see the notes after them.", "structure": {"cell": {"a": 4.2, "b": 4.406, "c": 17.355}, "sites": [["La", "2a", 0, 0, 0], ["La", "2b", 0.5, 0, 0.2123], ["Mn", "2a", 0, 0, 0.7942], ["Ge", "2a", 0, 0, 0.3638], ["Ge", "2a", 0, 0, 0.6492], ["Ge", "2b", 0.5, 0, 0.5632], ["Ge", "2b", 0.5, 0, 0.8668]], "relaxed_in": "r²SCAN", "starting_structure": "a calculated one, made by putting other elements into a structure from the Materials Project or the Crystallography Open Database and relaxing it with the learned potential PET-OMat"}, "values": {"magnetic_order": "antiferromagnetic", "kind_of_order_is_decided_in_this_method": true, "net_moment_μB_per_formula_unit": 0.0, "site_moments_μB": {"Mn": [3.46, -3.46], "Ge4": [0.04, -0.04]}, "list_of_orders": [{"order": "the ground state's order (spins opposed in none of the Mn–Mn pairs at 4.21 Å, all at 4.38 Å and half at 8.96 Å)", "energy_meV_per_magnetic_atom": -25}, {"order": "parallel spins", "energy_meV_per_magnetic_atom": 0}, {"order": "spins opposed in none of the Mn–Mn pairs at 4.21 Å, none at 4.38 Å and all at 8.96 Å", "energy_meV_per_magnetic_atom": 0.2}, {"order": "spins opposed in all of the Mn–Mn pairs at 4.21 Å, all at 4.38 Å and half at 8.96 Å", "energy_meV_per_magnetic_atom": 9.8}]}, "ground_state": {"method": "r²SCAN", "program": "dft", "energy_above_hull_meV_per_atom": 48}, "notes_on_the_results": {"notes": ["By their coarse meshes of k-points, the list's energies can be several meV off.", "Spins are parallel out to 4.20 Å, and opposed in all of the Mn–Mn pairs at 4.41 Å and in all at 6.09 Å. The spins form alternating (011) layers, 4.3 Å apart.", "This is the lowest state found from six collinear starts. The list's distances and energies, per Mn, are from rougher runs with fewer k-points, on the structure relaxed from parallel spins. With the two compared states relaxed and with the full k-points, this state lies 30 meV per Mn below parallel spins. The list leaves out further states, from +18.3 up.", "In its magnetic order, a distortion shifts atoms by up to 0.04 Å, which is averaged out in the structure that is given."]}}